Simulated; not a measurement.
{"formula": "C4H4Mo2N2O6", "space_group": "Pbca", "property": "Bader charges", "method": {"name": "r²SCAN+rVV10, with Bader's analysis of the density", "program": "our DFT code", "known_error": "In our tests on over 100 crystals, our DFT code's and VASP's mean charges of an element differed by 0.01 e in the median, and by about 0.3 e at most, in perchlorates, where our DFT code's match a calculation with all the electrons."}, "notes": ["Sites are numbered by element in the order of the structure's list, and are given only where an element's atoms differ by 0.05 e or more.", "A Bader charge is not an oxidation state: in a salt it's usually smaller, and in an alloy it also counts how the atoms share the space.", "Our own script averages the atoms' charges, and gives any maximum of the density on a bond between two like atoms of a non-metal or metalloid to those atoms.", "The remaining notes are on the crystal's structure and ground state.", "The gap in r²SCAN+rVV10 is typically 20 to 30% too narrow, by our tests."], "values": {"mean_charges_e": {"Mo": 2.83, "C": 0.58, "O": -0.97, "N": -1.33, "H": 0.12}, "charges_of_unlike_sites_e": {"O1": -1.02, "O2": -0.82, "O3": -1.07}, "mean_basin_volumes_Å3": {"Mo": 9.1, "C": 9.4, "O": 15.1, "N": 13.3, "H": 5.9}}, "structure": {"cell": {"a": 7.395, "b": 13.914, "c": 7.64}, "sites": [["Mo", "8c", 0.0527, 0.2265, 0.034], ["C", "8c", 0.0905, 0.5518, 0.8813], ["C", "8c", 0.1216, 0.0459, 0.4011], ["O", "8c", 0.0436, 0.2473, 0.2629], ["O", "8c", 0.0556, 0.1049, 0.0187], ["O", "8c", 0.2052, 0.7454, 0.4999], ["N", "8c", 0.0306, 0.0974, 0.5192], ["H", "8c", 0.1633, 0.594, 0.7852], ["H", "8c", 0.2211, 0.0831, 0.3224]], "relaxed_in": "r²SCAN+rVV10", "starting_structure": "a measured one from the Crystallography Open Database"}, "ground_state": {"method": "r²SCAN+rVV10", "program": "our DFT code", "energy_above_hull_meV_per_atom": 180, "magnetic_order": "none"}, "run_times": {"this_property": ["Our DFT code, r²SCAN+rVV10 single point with Bader charges (72 atoms, 48 k-points): 59 s on 16 vCPUs (AMD EPYC)."]}}